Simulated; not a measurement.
{"formula": "Ni6GaAl5", "space_group": "Cmmm", "property": "Bader charges", "method": {"name": "r²SCAN, with Bader's analysis of the density", "program": "our DFT code", "known_error": "In our tests on over 100 crystals, our DFT code's and VASP's mean charges of an element differed by 0.01 e in the median, and by about 0.3 e at most, in perchlorates, where our DFT code's match a calculation with all the electrons."}, "notes": ["Sites are numbered by element in the order of the structure's list, and are given only where an element's atoms differ by 0.05 e or more.", "A Bader charge is not an oxidation state: in a salt it's usually smaller, and in an alloy it also counts how the atoms share the space.", "Our own script averages the atoms' charges, and gives any maximum of the density on a bond between two like atoms of a non-metal or metalloid to those atoms.", "Electrons between the atoms, as in an electride, count as an atom's unless the density has a maximum there."], "structure": {"cell": {"a": 4.053, "b": 12.16, "c": 5.727}, "sites": [["Ni", "4k", 0, 0, 0.2508], ["Ni", "8n", 0, 0.3332, 0.2503], ["Ga", "2b", 0.5, 0, 0], ["Al", "2c", 0.5, 0, 0.5], ["Al", "4i", 0, 0.1674, 0], ["Al", "4j", 0, 0.167, 0.5]], "relaxed_in": "r²SCAN", "starting_structure": "a calculated one from the Alexandria database"}, "values": {"mean_charges_e": {"Ni": -1.59, "Ga": 0.18, "Al": 1.88}, "charges_of_unlike_sites_e": {"Ni1": -1.45, "Ni2": -1.67}, "mean_basin_volumes_Å3": {"Ni": 16.7, "Ga": 12.3, "Al": 5.8}}, "ground_state": {"method": "r²SCAN", "program": "our DFT code", "energy_above_hull_meV_per_atom": 5, "magnetic_order": "none"}, "run_times": {"this_property": ["Our DFT code, r²SCAN single point with Bader charges (12 atoms, 576 k-points): 69 s on 4 vCPUs (AMD EPYC)."]}}